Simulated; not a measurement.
{"series": "The ions of ZrX, in the gas", "what_changes": "the ligand X", "about": "These values are gathered from the members' own records, and the series may have further members that aren't given here. A pair of members is compared in the methods that have both. The methods disagree on it if two put it in opposite orders, each by more than any stated margin, and it's otherwise too close to tell if one is within that margin. Signs are counted likewise. A percentage is null where the mean size is within the margin. Agreement between methods doesn't show that they're right.", "quantities": [{"quantity": "the vertical ionisation energy, in eV", "methods_and_checks": ["Single points in PySCF, in a triple-zeta basis with diffuse functions (quadruple zeta for CCSD(T)), on ωB97X-D3(BJ) structures, with a shared spin–orbit shift and, unless the value is vertical, zero-point energy. A member may never have been made. The check that follows covers only the members that are marked as within it. On 24 measured vertical ionisation energies of transition metals' compounds (d⁰ and d¹⁰ halides and oxides, metallocenes and two carbonyls), ωB97M-V is off by a mean of 0.22 eV (2.3%), which passes the limit of 5% that was set beforehand, as do its trends."], "members": [{"member": "ZrCp (X = Cp)", "note": "The doublet of ZrCp lies too close to its quartet to be sure of its spin.", "ωB97M-V": 5.34, "PBE0-D3(BJ)": 5.48, "r²SCAN-D4": 5.49, "B2GP-PLYP-D3(BJ)": 5.32, "CCSD(T)": 5.43}, {"member": "Zr(MeCp) (X = MeCp, methylcyclopentadienyl)", "note": "The methods disagree on the spin of Zr(MeCp): the doublet is lower in B2GP-PLYP-D3(BJ), by up to 0.07 eV. The relaxed Zr(MeCp) is taken as the quartet in every method. In B2GP-PLYP-D3(BJ), Zr(MeCp) slid away from the electronic state that it started in.", "ωB97M-V": 5.24, "PBE0-D3(BJ)": 5.36, "r²SCAN-D4": 5.37, "B2GP-PLYP-D3(BJ)": 5.1, "CCSD(T)": 5.33}, {"member": "ZrH (X = H)", "note": "The doublet of ZrH lies too close to its quartet to be sure of its spin.", "ωB97M-V": 6.43, "PBE0-D3(BJ)": 6.67, "r²SCAN-D4": 6.81, "B2GP-PLYP-D3(BJ)": 6.52, "CCSD(T)": 6.56}, {"member": "ZrMe (X = Me)", "note": "The methods disagree on the spin of ZrMe: the quartet is lower in PBE0-D3(BJ) and r²SCAN-D4, by up to 0.15 eV. The relaxed ZrMe is taken as the doublet in every method. In the reference determinant of CCSD(T), ZrMe is a mixture of spins (⟨S²⟩ is 1.03, against 0.75 for a pure doublet), which makes CCSD(T) and B2GP-PLYP-D3(BJ) less sure.", "ωB97M-V": 6.22, "PBE0-D3(BJ)": 6.1, "r²SCAN-D4": 6.16, "B2GP-PLYP-D3(BJ)": 6.1, "CCSD(T)": 6.29}, {"member": "ZrEt (X = Et)", "note": "The methods disagree on the spin of ZrEt: the quartet is lower in PBE0-D3(BJ) and r²SCAN-D4, by up to 0.14 eV. The relaxed ZrEt is taken as the doublet in every method.", "ωB97M-V": 6.11, "PBE0-D3(BJ)": 5.96, "r²SCAN-D4": 6.01, "B2GP-PLYP-D3(BJ)": 5.99, "CCSD(T)": 6.2}, {"member": "ZrF (X = F)", "note": "It's within the check. The methods disagree on the spin of ZrF: the quartet is lower in PBE0-D3(BJ) and r²SCAN-D4, by up to 0.18 eV. The relaxed ZrF is taken as the doublet in every method. In the reference determinant of B2GP-PLYP-D3(BJ), ZrF is a mixture of spins (⟨S²⟩ is 0.92, against 0.75 for a pure doublet), which makes B2GP-PLYP-D3(BJ) less sure.", "ωB97M-V": 6.75, "PBE0-D3(BJ)": 6.58, "r²SCAN-D4": 6.65, "B2GP-PLYP-D3(BJ)": 6.72, "CCSD(T)": 6.92}, {"member": "ZrCl (X = Cl)", "note": "It's within the check. The doublet of ZrCl lies too close to its quartet to be sure of its spin.", "ωB97M-V": 6.63, "PBE0-D3(BJ)": 6.76, "r²SCAN-D4": 6.79, "B2GP-PLYP-D3(BJ)": 6.58, "CCSD(T)": 6.61}, {"member": "ZrBr (X = Br)", "note": "It's within the check. The doublet of ZrBr lies too close to its quartet to be sure of its spin.", "ωB97M-V": 6.59, "PBE0-D3(BJ)": 6.69, "r²SCAN-D4": 6.72, "B2GP-PLYP-D3(BJ)": 6.52, "CCSD(T)": 6.55}, {"member": "ZrI (X = I)", "note": "It's within the check. The doublet of ZrI lies too close to its quartet to be sure of its spin.", "ωB97M-V": 6.49, "PBE0-D3(BJ)": 6.55, "r²SCAN-D4": 6.58, "B2GP-PLYP-D3(BJ)": 6.39, "CCSD(T)": 6.41}, {"member": "Zr(NH2) (X = NH2, amido)", "note": "The methods disagree on the spin of Zr(NH2): the quartet is lower in PBE0-D3(BJ) and r²SCAN-D4, by up to 0.06 eV. The relaxed Zr(NH2) is taken as the doublet in every method. In the reference determinant of B2GP-PLYP-D3(BJ), Zr(NH2) is a mixture of spins (⟨S²⟩ is 0.93, against 0.75 for a pure doublet), which makes B2GP-PLYP-D3(BJ) less sure.", "ωB97M-V": 6.08, "PBE0-D3(BJ)": 5.91, "r²SCAN-D4": 5.89, "B2GP-PLYP-D3(BJ)": 6.02, "CCSD(T)": 6.24}, {"member": "Zr(NMe2) (X = NMe2, dimethylamido)", "note": "The methods disagree on the spin of Zr(NMe2): the quartet is lower in r²SCAN-D4, by up to 0.06 eV. The relaxed Zr(NMe2) is taken as the doublet in every method.", "ωB97M-V": 5.84, "PBE0-D3(BJ)": 5.59, "r²SCAN-D4": 5.56, "B2GP-PLYP-D3(BJ)": 5.71, "CCSD(T)": 5.94}, {"member": "Zr(NEtMe) (X = NEtMe, ethylmethylamido)", "note": "The methods disagree on the spin of Zr(NEtMe): the quartet is lower in PBE0-D3(BJ) and r²SCAN-D4, by up to 0.09 eV. The relaxed Zr(NEtMe) is taken as the doublet in every method.", "ωB97M-V": 5.79, "PBE0-D3(BJ)": 5.54, "r²SCAN-D4": 5.5, "B2GP-PLYP-D3(BJ)": 5.65, "CCSD(T)": 5.89}, {"member": "Zr(NEt2) (X = NEt2, diethylamido)", "note": "The methods disagree on the spin of Zr(NEt2): the quartet is lower in PBE0-D3(BJ) and r²SCAN-D4, by up to 0.11 eV. The relaxed Zr(NEt2) is taken as the doublet in every method.", "ωB97M-V": 5.74, "PBE0-D3(BJ)": 5.48, "r²SCAN-D4": 5.44, "B2GP-PLYP-D3(BJ)": 5.59, "CCSD(T)": 5.84}, {"member": "Zr(OH) (X = OH, hydroxo)", "note": "In the reference determinant of B2GP-PLYP-D3(BJ), Zr(OH) is a mixture of spins (⟨S²⟩ is 0.98, against 0.75 for a pure doublet), which makes B2GP-PLYP-D3(BJ) less sure.", "ωB97M-V": 6.22, "PBE0-D3(BJ)": 6.01, "r²SCAN-D4": 6.02, "B2GP-PLYP-D3(BJ)": 6.14, "CCSD(T)": 6.37}, {"member": "Zr(OMe) (X = OMe, methoxo)", "note": "In the reference determinant of B2GP-PLYP-D3(BJ), Zr(OMe) is a mixture of spins (⟨S²⟩ is 0.95, against 0.75 for a pure doublet), which makes B2GP-PLYP-D3(BJ) less sure.", "ωB97M-V": 6.05, "PBE0-D3(BJ)": 5.81, "r²SCAN-D4": 5.78, "B2GP-PLYP-D3(BJ)": 5.94, "CCSD(T)": 6.17}, {"member": "Zr(OEt) (X = OEt, ethoxo)", "note": "In the reference determinant of B2GP-PLYP-D3(BJ), Zr(OEt) is a mixture of spins (⟨S²⟩ is 0.95, against 0.75 for a pure doublet), which makes B2GP-PLYP-D3(BJ) less sure.", "ωB97M-V": 5.99, "PBE0-D3(BJ)": 5.74, "r²SCAN-D4": 5.71, "B2GP-PLYP-D3(BJ)": 5.87, "CCSD(T)": 6.11}, {"member": "Zr(OiPr) (X = OiPr, isopropoxo)", "note": "In the reference determinant of B2GP-PLYP-D3(BJ), Zr(OiPr) is a mixture of spins (⟨S²⟩ is 0.95, against 0.75 for a pure doublet), which makes B2GP-PLYP-D3(BJ) less sure.", "ωB97M-V": 5.95, "PBE0-D3(BJ)": 5.69, "r²SCAN-D4": 5.66, "B2GP-PLYP-D3(BJ)": 5.82, "CCSD(T)": 6.07}, {"member": "Zr(OtBu) (X = OtBu, tert-butoxo)", "note": "In the reference determinant of B2GP-PLYP-D3(BJ), Zr(OtBu) is a mixture of spins (⟨S²⟩ is 0.94, against 0.75 for a pure doublet), which makes B2GP-PLYP-D3(BJ) less sure.", "ωB97M-V": 5.92, "PBE0-D3(BJ)": 5.65, "r²SCAN-D4": 5.62, "B2GP-PLYP-D3(BJ)": 5.78, "CCSD(T)": 6.03}, {"member": "Zr(SH) (X = SH, sulfanyl)", "note": "The doublet of Zr(SH) lies too close to its quartet to be sure of its spin.", "ωB97M-V": 6.41, "PBE0-D3(BJ)": 6.55, "r²SCAN-D4": 6.58, "B2GP-PLYP-D3(BJ)": 6.37, "CCSD(T)": 6.41}], "agreement": {"margin": 0.05, "all methods": {"on_each_member's_sign": {"agree": 19, "disagree": 0}, "on_each_pair's_order": {"agree": 146, "disagree": 6, "too_close_to_tell": 19}}, "PBE0-D3(BJ) against ωB97M-V": {"on_each_member's_sign": {"agree": 19, "disagree": 0}, "on_each_pair's_order": {"agree": 152, "disagree": 4, "too_close_to_tell": 15}, "mean_difference": -0.0879, "mean_absolute_difference_as_percent_of_the_mean_size": 3.0, "mean_absolute_difference_in_changes_between_members_as_percent_of_their_mean_size": 42.7}, "r²SCAN-D4 against ωB97M-V": {"on_each_member's_sign": {"agree": 19, "disagree": 0}, "on_each_pair's_order": {"agree": 152, "disagree": 5, "too_close_to_tell": 14}, "mean_difference": -0.0763, "mean_absolute_difference_as_percent_of_the_mean_size": 3.3, "mean_absolute_difference_in_changes_between_members_as_percent_of_their_mean_size": 51.6}, "B2GP-PLYP-D3(BJ) against ωB97M-V": {"on_each_member's_sign": {"agree": 19, "disagree": 0}, "on_each_pair's_order": {"agree": 158, "disagree": 1, "too_close_to_tell": 12}, "mean_difference": -0.0874, "mean_absolute_difference_as_percent_of_the_mean_size": 1.6, "mean_absolute_difference_in_changes_between_members_as_percent_of_their_mean_size": 13.4}, "CCSD(T) against ωB97M-V": {"on_each_member's_sign": {"agree": 19, "disagree": 0}, "on_each_pair's_order": {"agree": 154, "disagree": 1, "too_close_to_tell": 16}, "mean_difference": 0.0832, "mean_absolute_difference_as_percent_of_the_mean_size": 1.6, "mean_absolute_difference_in_changes_between_members_as_percent_of_their_mean_size": 15.7}}}, {"quantity": "the adiabatic ionisation energy, in eV", "methods_and_checks": ["Single points in PySCF, in a triple-zeta basis with diffuse functions (quadruple zeta for CCSD(T)), on ωB97X-D3(BJ) structures, with a shared spin–orbit shift and, unless the value is vertical, zero-point energy. A member may never have been made. Each ion has the lowest form that any start reached. Other isomers weren't searched for, and may lie lower. The check that follows covers only the members that are marked as within it. On 23 measured adiabatic ionisation energies of transition metals' compounds (small oxides, carbonyls, Cp compounds and three monofluorides), ωB97M-V is off by a mean of 0.22 eV (2.9%), which passes the limit of 5% that was set beforehand, as do its trends."], "members": [{"member": "ZrCp (X = Cp)", "note": "The doublet of ZrCp lies too close to its quartet to be sure of its spin.", "ωB97M-V": 5.34, "PBE0-D3(BJ)": 5.48, "r²SCAN-D4": 5.5, "B2GP-PLYP-D3(BJ)": 5.32, "CCSD(T)": 5.44}, {"member": "Zr(MeCp) (X = MeCp, methylcyclopentadienyl)", "note": "The methods disagree on the spin of Zr(MeCp): the doublet is lower in B2GP-PLYP-D3(BJ), by up to 0.07 eV. The relaxed Zr(MeCp) is taken as the quartet in every method. In B2GP-PLYP-D3(BJ), Zr(MeCp) slid away from the electronic state that it started in.", "ωB97M-V": 5.24, "PBE0-D3(BJ)": 5.36, "r²SCAN-D4": 5.37, "B2GP-PLYP-D3(BJ)": 5.1, "CCSD(T)": 5.33}, {"member": "ZrH (X = H)", "note": "The doublet of ZrH lies too close to its quartet to be sure of its spin.", "ωB97M-V": 6.42, "PBE0-D3(BJ)": 6.66, "r²SCAN-D4": 6.8, "B2GP-PLYP-D3(BJ)": 6.51, "CCSD(T)": 6.56}, {"member": "ZrMe (X = Me)", "note": "The methods disagree on the spin of ZrMe: the quartet is lower in PBE0-D3(BJ) and r²SCAN-D4, by up to 0.15 eV. The relaxed ZrMe is taken as the doublet in every method. In the reference determinant of CCSD(T), ZrMe is a mixture of spins (⟨S²⟩ is 1.03, against 0.75 for a pure doublet), which makes CCSD(T) and B2GP-PLYP-D3(BJ) less sure.", "ωB97M-V": 6.2, "PBE0-D3(BJ)": 6.08, "r²SCAN-D4": 6.14, "B2GP-PLYP-D3(BJ)": 6.08, "CCSD(T)": 6.28}, {"member": "ZrEt (X = Et)", "note": "ZrEt⁺ has 1 new Zr–C contact at a bonding distance (2.53 Å) and 1 new Zr–H contact at a bonding distance (2.14 Å). So this value isn't comparable with an intact ion's. The methods disagree on the spin of ZrEt: the quartet is lower in PBE0-D3(BJ) and r²SCAN-D4, by up to 0.14 eV. The relaxed ZrEt is taken as the doublet in every method.", "ωB97M-V": 5.78, "PBE0-D3(BJ)": 5.66, "r²SCAN-D4": 5.71, "B2GP-PLYP-D3(BJ)": 5.77, "CCSD(T)": 5.97}, {"member": "ZrF (X = F)", "note": "The methods disagree on the spin of ZrF: the quartet is lower in PBE0-D3(BJ) and r²SCAN-D4, by up to 0.18 eV. The relaxed ZrF is taken as the doublet in every method. In the reference determinant of B2GP-PLYP-D3(BJ), ZrF is a mixture of spins (⟨S²⟩ is 0.92, against 0.75 for a pure doublet), which makes B2GP-PLYP-D3(BJ) less sure.", "ωB97M-V": 6.77, "PBE0-D3(BJ)": 6.55, "r²SCAN-D4": 6.65, "B2GP-PLYP-D3(BJ)": 6.7, "CCSD(T)": 6.9}, {"member": "ZrCl (X = Cl)", "note": "The doublet of ZrCl lies too close to its quartet to be sure of its spin.", "ωB97M-V": 6.52, "PBE0-D3(BJ)": 6.62, "r²SCAN-D4": 6.67, "B2GP-PLYP-D3(BJ)": 6.46, "CCSD(T)": 6.48}, {"member": "ZrBr (X = Br)", "note": "The doublet of ZrBr lies too close to its quartet to be sure of its spin.", "ωB97M-V": 6.49, "PBE0-D3(BJ)": 6.57, "r²SCAN-D4": 6.62, "B2GP-PLYP-D3(BJ)": 6.42, "CCSD(T)": 6.45}, {"member": "ZrI (X = I)", "note": "The doublet of ZrI lies too close to its quartet to be sure of its spin.", "ωB97M-V": 6.46, "PBE0-D3(BJ)": 6.51, "r²SCAN-D4": 6.55, "B2GP-PLYP-D3(BJ)": 6.35, "CCSD(T)": 6.37}, {"member": "Zr(NH2) (X = NH2, amido)", "note": "The methods disagree on the spin of Zr(NH2): the quartet is lower in PBE0-D3(BJ) and r²SCAN-D4, by up to 0.06 eV. The relaxed Zr(NH2) is taken as the doublet in every method. In the reference determinant of B2GP-PLYP-D3(BJ), Zr(NH2) is a mixture of spins (⟨S²⟩ is 0.93, against 0.75 for a pure doublet), which makes B2GP-PLYP-D3(BJ) less sure.", "ωB97M-V": 6.07, "PBE0-D3(BJ)": 5.89, "r²SCAN-D4": 5.88, "B2GP-PLYP-D3(BJ)": 6.01, "CCSD(T)": 6.23}, {"member": "Zr(NMe2) (X = NMe2, dimethylamido)", "note": "Zr(NMe2)⁺ has 1 new Zr–C contact at a bonding distance (2.59 Å) and 1 new Zr–H contact at a bonding distance (2.32 Å). So this value isn't comparable with an intact ion's. The methods disagree on the spin of Zr(NMe2): the quartet is lower in r²SCAN-D4, by up to 0.06 eV. The relaxed Zr(NMe2) is taken as the doublet in every method.", "ωB97M-V": 5.74, "PBE0-D3(BJ)": 5.5, "r²SCAN-D4": 5.48, "B2GP-PLYP-D3(BJ)": 5.65, "CCSD(T)": 5.88}, {"member": "Zr(NEtMe) (X = NEtMe, ethylmethylamido)", "note": "Zr(NEtMe)⁺ has 1 new Zr–C contact at a bonding distance (2.57 Å) and 1 new Zr–H contact at a bonding distance (2.24 Å). So this value isn't comparable with an intact ion's. The methods disagree on the spin of Zr(NEtMe): the quartet is lower in PBE0-D3(BJ) and r²SCAN-D4, by up to 0.09 eV. The relaxed Zr(NEtMe) is taken as the doublet in every method.", "ωB97M-V": 5.65, "PBE0-D3(BJ)": 5.39, "r²SCAN-D4": 5.38, "B2GP-PLYP-D3(BJ)": 5.55, "CCSD(T)": 5.78}, {"member": "Zr(NEt2) (X = NEt2, diethylamido)", "note": "Zr(NEt2)⁺ has 1 new Zr–C contact at a bonding distance (2.59 Å) and 1 new Zr–H contact at a bonding distance (2.26 Å). So this value isn't comparable with an intact ion's. The methods disagree on the spin of Zr(NEt2): the quartet is lower in PBE0-D3(BJ) and r²SCAN-D4, by up to 0.11 eV. The relaxed Zr(NEt2) is taken as the doublet in every method.", "ωB97M-V": 5.56, "PBE0-D3(BJ)": 5.29, "r²SCAN-D4": 5.28, "B2GP-PLYP-D3(BJ)": 5.45, "CCSD(T)": 5.69}, {"member": "Zr(OH) (X = OH, hydroxo)", "note": "In the reference determinant of B2GP-PLYP-D3(BJ), Zr(OH) is a mixture of spins (⟨S²⟩ is 0.98, against 0.75 for a pure doublet), which makes B2GP-PLYP-D3(BJ) less sure.", "ωB97M-V": 6.21, "PBE0-D3(BJ)": 5.99, "r²SCAN-D4": 6.0, "B2GP-PLYP-D3(BJ)": 6.13, "CCSD(T)": 6.35}, {"member": "Zr(OMe) (X = OMe, methoxo)", "note": "In the reference determinant of B2GP-PLYP-D3(BJ), Zr(OMe) is a mixture of spins (⟨S²⟩ is 0.95, against 0.75 for a pure doublet), which makes B2GP-PLYP-D3(BJ) less sure.", "ωB97M-V": 6.01, "PBE0-D3(BJ)": 5.77, "r²SCAN-D4": 5.75, "B2GP-PLYP-D3(BJ)": 5.9, "CCSD(T)": 6.13}, {"member": "Zr(OEt) (X = OEt, ethoxo)", "note": "In the reference determinant of B2GP-PLYP-D3(BJ), Zr(OEt) is a mixture of spins (⟨S²⟩ is 0.95, against 0.75 for a pure doublet), which makes B2GP-PLYP-D3(BJ) less sure.", "ωB97M-V": 5.95, "PBE0-D3(BJ)": 5.69, "r²SCAN-D4": 5.67, "B2GP-PLYP-D3(BJ)": 5.82, "CCSD(T)": 6.06}, {"member": "Zr(OiPr) (X = OiPr, isopropoxo)", "note": "In the reference determinant of B2GP-PLYP-D3(BJ), Zr(OiPr) is a mixture of spins (⟨S²⟩ is 0.95, against 0.75 for a pure doublet), which makes B2GP-PLYP-D3(BJ) less sure.", "ωB97M-V": 5.9, "PBE0-D3(BJ)": 5.63, "r²SCAN-D4": 5.61, "B2GP-PLYP-D3(BJ)": 5.76, "CCSD(T)": 6.01}, {"member": "Zr(OtBu) (X = OtBu, tert-butoxo)", "note": "In the reference determinant of B2GP-PLYP-D3(BJ), Zr(OtBu) is a mixture of spins (⟨S²⟩ is 0.94, against 0.75 for a pure doublet), which makes B2GP-PLYP-D3(BJ) less sure.", "ωB97M-V": 5.86, "PBE0-D3(BJ)": 5.58, "r²SCAN-D4": 5.56, "B2GP-PLYP-D3(BJ)": 5.71, "CCSD(T)": 5.97}, {"member": "Zr(SH) (X = SH, sulfanyl)", "note": "The doublet of Zr(SH) lies too close to its quartet to be sure of its spin.", "ωB97M-V": 6.3, "PBE0-D3(BJ)": 6.44, "r²SCAN-D4": 6.47, "B2GP-PLYP-D3(BJ)": 6.28, "CCSD(T)": 6.31}], "agreement": {"margin": 0.05, "all methods": {"on_each_member's_sign": {"agree": 19, "disagree": 0}, "on_each_pair's_order": {"agree": 145, "disagree": 10, "too_close_to_tell": 16}}, "PBE0-D3(BJ) against ωB97M-V": {"on_each_member's_sign": {"agree": 19, "disagree": 0}, "on_each_pair's_order": {"agree": 150, "disagree": 7, "too_close_to_tell": 14}, "mean_difference": -0.0953, "mean_absolute_difference_as_percent_of_the_mean_size": 3.1, "mean_absolute_difference_in_changes_between_members_as_percent_of_their_mean_size": 41.5}, "r²SCAN-D4 against ωB97M-V": {"on_each_member's_sign": {"agree": 19, "disagree": 0}, "on_each_pair's_order": {"agree": 150, "disagree": 8, "too_close_to_tell": 13}, "mean_difference": -0.0726, "mean_absolute_difference_as_percent_of_the_mean_size": 3.3, "mean_absolute_difference_in_changes_between_members_as_percent_of_their_mean_size": 49.0}, "B2GP-PLYP-D3(BJ) against ωB97M-V": {"on_each_member's_sign": {"agree": 19, "disagree": 0}, "on_each_pair's_order": {"agree": 159, "disagree": 2, "too_close_to_tell": 10}, "mean_difference": -0.0789, "mean_absolute_difference_as_percent_of_the_mean_size": 1.5, "mean_absolute_difference_in_changes_between_members_as_percent_of_their_mean_size": 13.0}, "CCSD(T) against ωB97M-V": {"on_each_member's_sign": {"agree": 19, "disagree": 0}, "on_each_pair's_order": {"agree": 156, "disagree": 2, "too_close_to_tell": 13}, "mean_difference": 0.0905, "mean_absolute_difference_as_percent_of_the_mean_size": 1.8, "mean_absolute_difference_in_changes_between_members_as_percent_of_their_mean_size": 16.2}}}, {"quantity": "the adiabatic electron affinity, in eV", "methods_and_checks": ["Single points in PySCF, in a triple-zeta basis with diffuse functions (quadruple zeta for CCSD(T)), on ωB97X-D3(BJ) structures, with a shared spin–orbit shift and, unless the value is vertical, zero-point energy. A member may never have been made. Each ion has the lowest form that any start reached. Other isomers weren't searched for, and may lie lower. The check that follows covers only the members that are marked as within it. On 36 measured adiabatic electron affinities of transition metals' compounds (mostly oxides and carbonyls, with only two halides), ωB97M-V is off by a mean of 0.20 eV (9.8%), which passes the limit of 12% that was set beforehand, as do its trends."], "members": [{"member": "ZrCp (X = Cp)", "note": "The doublet of ZrCp lies too close to its quartet to be sure of its spin. In ωB97M-V, ZrCp⁻ is a mixture of spins (⟨S²⟩ is 2.20, against 2.00 for a pure triplet), and no energy is corrected for that.", "ωB97M-V": 0.64, "PBE0-D3(BJ)": 0.61, "r²SCAN-D4": 0.65, "B2GP-PLYP-D3(BJ)": 0.67, "CCSD(T)": 0.88}, {"member": "Zr(MeCp) (X = MeCp, methylcyclopentadienyl)", "note": "The methods disagree on the spin of Zr(MeCp): the doublet is lower in B2GP-PLYP-D3(BJ), by up to 0.07 eV. The relaxed Zr(MeCp) is taken as the quartet in every method. In B2GP-PLYP-D3(BJ), Zr(MeCp) slid away from the electronic state that it started in. Its own record has more doubts.", "ωB97M-V": 0.65, "PBE0-D3(BJ)": 0.61, "r²SCAN-D4": 0.64, "B2GP-PLYP-D3(BJ)": 0.79, "CCSD(T)": 0.89}, {"member": "ZrH (X = H)", "note": "It's within the check. The doublet of ZrH lies too close to its quartet to be sure of its spin. In the reference determinant of B2GP-PLYP-D3(BJ), ZrH⁻ is a mixture of spins (⟨S²⟩ is 2.27, against 2.00 for a pure triplet), which makes B2GP-PLYP-D3(BJ) less sure.", "ωB97M-V": 0.76, "PBE0-D3(BJ)": 0.62, "r²SCAN-D4": 0.61, "B2GP-PLYP-D3(BJ)": 0.69, "CCSD(T)": 0.94}, {"member": "ZrMe (X = Me)", "note": "The methods disagree on the spin of ZrMe: the quartet is lower in PBE0-D3(BJ) and r²SCAN-D4, by up to 0.15 eV. The relaxed ZrMe is taken as the doublet in every method. In the reference determinant of CCSD(T), ZrMe is a mixture of spins (⟨S²⟩ is 1.03, against 0.75 for a pure doublet), which makes CCSD(T) and B2GP-PLYP-D3(BJ) less sure. Its own record has more doubts.", "ωB97M-V": 0.62, "PBE0-D3(BJ)": 0.7, "r²SCAN-D4": 0.69, "B2GP-PLYP-D3(BJ)": 0.6, "CCSD(T)": 0.69}, {"member": "ZrEt (X = Et)", "note": "The methods disagree on the spin of ZrEt: the quartet is lower in PBE0-D3(BJ) and r²SCAN-D4, by up to 0.14 eV. The relaxed ZrEt is taken as the doublet in every method. In the reference determinant of B2GP-PLYP-D3(BJ), ZrEt⁻ is a mixture of spins (⟨S²⟩ is 2.21, against 2.00 for a pure triplet), which makes B2GP-PLYP-D3(BJ) less sure.", "ωB97M-V": 0.61, "PBE0-D3(BJ)": 0.68, "r²SCAN-D4": 0.69, "B2GP-PLYP-D3(BJ)": 0.56, "CCSD(T)": 0.65}, {"member": "ZrF (X = F)", "note": "The methods disagree on the spin of ZrF: the quartet is lower in PBE0-D3(BJ) and r²SCAN-D4, by up to 0.18 eV. The relaxed ZrF is taken as the doublet in every method. In the reference determinant of B2GP-PLYP-D3(BJ), ZrF is a mixture of spins (⟨S²⟩ is 0.92, against 0.75 for a pure doublet), which makes B2GP-PLYP-D3(BJ) less sure. Its own record has more doubts.", "ωB97M-V": 0.78, "PBE0-D3(BJ)": 0.99, "r²SCAN-D4": 0.85, "B2GP-PLYP-D3(BJ)": 0.71, "CCSD(T)": 0.78}, {"member": "ZrCl (X = Cl)", "note": "The doublet of ZrCl lies too close to its quartet to be sure of its spin. In the reference determinant of B2GP-PLYP-D3(BJ), ZrCl⁻ is a mixture of spins (⟨S²⟩ is 2.22, against 2.00 for a pure triplet), which makes B2GP-PLYP-D3(BJ) less sure.", "ωB97M-V": 1.13, "PBE0-D3(BJ)": 0.95, "r²SCAN-D4": 0.9, "B2GP-PLYP-D3(BJ)": 1.08, "CCSD(T)": 1.3}, {"member": "ZrBr (X = Br)", "note": "The doublet of ZrBr lies too close to its quartet to be sure of its spin. In the reference determinant of B2GP-PLYP-D3(BJ), ZrBr⁻ is a mixture of spins (⟨S²⟩ is 2.22, against 2.00 for a pure triplet), which makes B2GP-PLYP-D3(BJ) less sure.", "ωB97M-V": 1.18, "PBE0-D3(BJ)": 0.99, "r²SCAN-D4": 0.94, "B2GP-PLYP-D3(BJ)": 1.13, "CCSD(T)": 1.35}, {"member": "ZrI (X = I)", "note": "The doublet of ZrI lies too close to its quartet to be sure of its spin. In the reference determinant of B2GP-PLYP-D3(BJ), ZrI⁻ is a mixture of spins (⟨S²⟩ is 2.24, against 2.00 for a pure triplet), which makes B2GP-PLYP-D3(BJ) less sure.", "ωB97M-V": 1.26, "PBE0-D3(BJ)": 1.05, "r²SCAN-D4": 1.0, "B2GP-PLYP-D3(BJ)": 1.18, "CCSD(T)": 1.41}, {"member": "Zr(NH2) (X = NH2, amido)", "note": "The methods disagree on the spin of Zr(NH2): the quartet is lower in PBE0-D3(BJ) and r²SCAN-D4, by up to 0.06 eV. The relaxed Zr(NH2) is taken as the doublet in every method. In the reference determinant of B2GP-PLYP-D3(BJ), Zr(NH2) is a mixture of spins (⟨S²⟩ is 0.93, against 0.75 for a pure doublet), which makes B2GP-PLYP-D3(BJ) less sure. Its own record has more doubts.", "ωB97M-V": 0.43, "PBE0-D3(BJ)": 0.58, "r²SCAN-D4": 0.58, "B2GP-PLYP-D3(BJ)": 0.4, "CCSD(T)": 0.45}, {"member": "Zr(NMe2) (X = NMe2, dimethylamido)", "note": "The methods disagree on the spin of Zr(NMe2): the quartet is lower in r²SCAN-D4, by up to 0.06 eV. The relaxed Zr(NMe2) is taken as the doublet in every method. In the reference determinant of B2GP-PLYP-D3(BJ), Zr(NMe2)⁻ is a mixture of spins (⟨S²⟩ is 2.20, against 2.00 for a pure triplet), which makes B2GP-PLYP-D3(BJ) less sure.", "ωB97M-V": 0.42, "PBE0-D3(BJ)": 0.56, "r²SCAN-D4": 0.59, "B2GP-PLYP-D3(BJ)": 0.33, "CCSD(T)": 0.42}, {"member": "Zr(NEtMe) (X = NEtMe, ethylmethylamido)", "note": "The methods disagree on the spin of Zr(NEtMe): the quartet is lower in PBE0-D3(BJ) and r²SCAN-D4, by up to 0.09 eV. The relaxed Zr(NEtMe) is taken as the doublet in every method. In the reference determinant of B2GP-PLYP-D3(BJ), Zr(NEtMe)⁻ is a mixture of spins (⟨S²⟩ is 2.21, against 2.00 for a pure triplet), which makes B2GP-PLYP-D3(BJ) less sure. Its own record has more doubts.", "ωB97M-V": 0.44, "PBE0-D3(BJ)": 0.55, "r²SCAN-D4": 0.61, "B2GP-PLYP-D3(BJ)": 0.33, "CCSD(T)": 0.42}, {"member": "Zr(NEt2) (X = NEt2, diethylamido)", "note": "The methods disagree on the spin of Zr(NEt2): the quartet is lower in PBE0-D3(BJ) and r²SCAN-D4, by up to 0.11 eV. The relaxed Zr(NEt2) is taken as the doublet in every method. In the reference determinant of B2GP-PLYP-D3(BJ), Zr(NEt2)⁻ is a mixture of spins (⟨S²⟩ is 2.21, against 2.00 for a pure triplet), which makes B2GP-PLYP-D3(BJ) less sure. Its own record has more doubts.", "ωB97M-V": 0.45, "PBE0-D3(BJ)": 0.56, "r²SCAN-D4": 0.62, "B2GP-PLYP-D3(BJ)": 0.33, "CCSD(T)": 0.42}, {"member": "Zr(OH) (X = OH, hydroxo)", "note": "In the reference determinant of B2GP-PLYP-D3(BJ), Zr(OH) is a mixture of spins (⟨S²⟩ is 0.98, against 0.75 for a pure doublet), which makes B2GP-PLYP-D3(BJ) less sure. In the reference determinant of B2GP-PLYP-D3(BJ), Zr(OH)⁻ is a mixture of spins (⟨S²⟩ is 2.21, against 2.00 for a pure triplet), which makes B2GP-PLYP-D3(BJ) less sure.", "ωB97M-V": 0.44, "PBE0-D3(BJ)": 0.64, "r²SCAN-D4": 0.61, "B2GP-PLYP-D3(BJ)": 0.37, "CCSD(T)": 0.43}, {"member": "Zr(OMe) (X = OMe, methoxo)", "note": "In the reference determinant of B2GP-PLYP-D3(BJ), Zr(OMe) is a mixture of spins (⟨S²⟩ is 0.95, against 0.75 for a pure doublet), which makes B2GP-PLYP-D3(BJ) less sure. In the reference determinant of B2GP-PLYP-D3(BJ), Zr(OMe)⁻ is a mixture of spins (⟨S²⟩ is 2.29, against 2.00 for a pure triplet), which makes B2GP-PLYP-D3(BJ) less sure.", "ωB97M-V": 0.33, "PBE0-D3(BJ)": 0.53, "r²SCAN-D4": 0.51, "B2GP-PLYP-D3(BJ)": 0.22, "CCSD(T)": 0.33}, {"member": "Zr(OEt) (X = OEt, ethoxo)", "note": "In the reference determinant of B2GP-PLYP-D3(BJ), Zr(OEt) is a mixture of spins (⟨S²⟩ is 0.95, against 0.75 for a pure doublet), which makes B2GP-PLYP-D3(BJ) less sure. In the reference determinant of B2GP-PLYP-D3(BJ), Zr(OEt)⁻ is a mixture of spins (⟨S²⟩ is 2.30, against 2.00 for a pure triplet), which makes B2GP-PLYP-D3(BJ) less sure.", "ωB97M-V": 0.33, "PBE0-D3(BJ)": 0.52, "r²SCAN-D4": 0.51, "B2GP-PLYP-D3(BJ)": 0.22, "CCSD(T)": 0.33}, {"member": "Zr(OiPr) (X = OiPr, isopropoxo)", "note": "In the reference determinant of B2GP-PLYP-D3(BJ), Zr(OiPr) is a mixture of spins (⟨S²⟩ is 0.95, against 0.75 for a pure doublet), which makes B2GP-PLYP-D3(BJ) less sure. In the reference determinant of B2GP-PLYP-D3(BJ), Zr(OiPr)⁻ is a mixture of spins (⟨S²⟩ is 2.30, against 2.00 for a pure triplet), which makes B2GP-PLYP-D3(BJ) less sure.", "ωB97M-V": 0.33, "PBE0-D3(BJ)": 0.52, "r²SCAN-D4": 0.51, "B2GP-PLYP-D3(BJ)": 0.22, "CCSD(T)": 0.33}, {"member": "Zr(OtBu) (X = OtBu, tert-butoxo)", "note": "In the reference determinant of B2GP-PLYP-D3(BJ), Zr(OtBu) is a mixture of spins (⟨S²⟩ is 0.94, against 0.75 for a pure doublet), which makes B2GP-PLYP-D3(BJ) less sure. In the reference determinant of B2GP-PLYP-D3(BJ), Zr(OtBu)⁻ is a mixture of spins (⟨S²⟩ is 2.30, against 2.00 for a pure triplet), which makes B2GP-PLYP-D3(BJ) less sure.", "ωB97M-V": 0.34, "PBE0-D3(BJ)": 0.52, "r²SCAN-D4": 0.51, "B2GP-PLYP-D3(BJ)": 0.21, "CCSD(T)": 0.33}, {"member": "Zr(SH) (X = SH, sulfanyl)", "note": "Zr(SH)⁻ has 1 stretched or broken S–H bond (3.54 Å) and 1 new Zr–H contact at a bonding distance (1.92 Å). So this value isn't comparable with an intact ion's. In ωB97M-V the neutral is 1.02 eV lower at the anion's structure than at its own, so it has a lower form. The doublet of Zr(SH) lies too close to its quartet to be sure of its spin. Its own record has more doubts.", "ωB97M-V": 2.67, "PBE0-D3(BJ)": 2.51, "r²SCAN-D4": 2.55, "B2GP-PLYP-D3(BJ)": 2.76, "CCSD(T)": 3.01}], "agreement": {"margin": 0.05, "all methods": {"on_each_member's_sign": {"agree": 19, "disagree": 0}, "on_each_pair's_order": {"agree": 109, "disagree": 10, "too_close_to_tell": 52}}, "PBE0-D3(BJ) against ωB97M-V": {"on_each_member's_sign": {"agree": 19, "disagree": 0}, "on_each_pair's_order": {"agree": 117, "disagree": 2, "too_close_to_tell": 52}, "mean_difference": 0.0463, "mean_absolute_difference_as_percent_of_the_mean_size": 20.1, "mean_absolute_difference_in_changes_between_members_as_percent_of_their_mean_size": 34.2}, "r²SCAN-D4 against ωB97M-V": {"on_each_member's_sign": {"agree": 19, "disagree": 0}, "on_each_pair's_order": {"agree": 130, "disagree": 2, "too_close_to_tell": 39}, "mean_difference": 0.04, "mean_absolute_difference_as_percent_of_the_mean_size": 20.1, "mean_absolute_difference_in_changes_between_members_as_percent_of_their_mean_size": 34.6}, "B2GP-PLYP-D3(BJ) against ωB97M-V": {"on_each_member's_sign": {"agree": 19, "disagree": 0}, "on_each_pair's_order": {"agree": 142, "disagree": 2, "too_close_to_tell": 27}, "mean_difference": -0.0532, "mean_absolute_difference_as_percent_of_the_mean_size": 11.1, "mean_absolute_difference_in_changes_between_members_as_percent_of_their_mean_size": 14.8}, "CCSD(T) against ωB97M-V": {"on_each_member's_sign": {"agree": 19, "disagree": 0}, "on_each_pair's_order": {"agree": 144, "disagree": 2, "too_close_to_tell": 25}, "mean_difference": 0.0816, "mean_absolute_difference_as_percent_of_the_mean_size": 12.2, "mean_absolute_difference_in_changes_between_members_as_percent_of_their_mean_size": 24.0}}}, {"quantity": "the peak of the total cross section for ionisation by electrons, in Å²", "methods_and_checks": ["The binary-encounter-Bethe (BEB) model, on PySCF's Hartree–Fock orbitals with its threshold moved to DFT's ionisation energy, or on G₀W₀'s levels from ωB97X-D3(BJ). Both have core potentials beyond Ne. On 1 measured peak cross section of a transition metal's compound, BEB on Hartree–Fock's levels is off by 0.30 Å² (2.0%), but that is too few to judge."], "members": [{"member": "ZrCp (X = Cp)", "note": "The doublet of ZrCp lies too close to its quartet to be sure of its spin.", "BEB on Hartree–Fock's levels": 18.8, "BEB on G₀W₀'s levels": 20.4}, {"member": "Zr(MeCp) (X = MeCp, methylcyclopentadienyl)", "note": "The methods disagree on the spin of Zr(MeCp): the doublet is lower in B2GP-PLYP-D3(BJ), by up to 0.07 eV. The relaxed Zr(MeCp) is taken as the quartet in every method. In B2GP-PLYP-D3(BJ), Zr(MeCp) slid away from the electronic state that it started in.", "BEB on Hartree–Fock's levels": 21.4, "BEB on G₀W₀'s levels": 23.5}, {"member": "ZrH (X = H)", "note": "The doublet of ZrH lies too close to its quartet to be sure of its spin.", "BEB on Hartree–Fock's levels": 7.34, "BEB on G₀W₀'s levels": 8.27}, {"member": "ZrMe (X = Me)", "note": "The methods disagree on the spin of ZrMe: the quartet is lower in PBE0-D3(BJ) and r²SCAN-D4, by up to 0.15 eV. The relaxed ZrMe is taken as the doublet in every method. In the reference determinant of CCSD(T), ZrMe is a mixture of spins (⟨S²⟩ is 1.03, against 0.75 for a pure doublet), which makes CCSD(T) and B2GP-PLYP-D3(BJ) less sure.", "BEB on Hartree–Fock's levels": 9.65, "BEB on G₀W₀'s levels": 11.0}, {"member": "ZrEt (X = Et)", "note": "The methods disagree on the spin of ZrEt: the quartet is lower in PBE0-D3(BJ) and r²SCAN-D4, by up to 0.14 eV. The relaxed ZrEt is taken as the doublet in every method.", "BEB on Hartree–Fock's levels": 12.2, "BEB on G₀W₀'s levels": 13.9}, {"member": "ZrF (X = F)", "note": "The methods disagree on the spin of ZrF: the quartet is lower in PBE0-D3(BJ) and r²SCAN-D4, by up to 0.18 eV. The relaxed ZrF is taken as the doublet in every method. In the reference determinant of B2GP-PLYP-D3(BJ), ZrF is a mixture of spins (⟨S²⟩ is 0.92, against 0.75 for a pure doublet), which makes B2GP-PLYP-D3(BJ) less sure.", "BEB on Hartree–Fock's levels": 6.51, "BEB on G₀W₀'s levels": 7.52}, {"member": "ZrCl (X = Cl)", "note": "The doublet of ZrCl lies too close to its quartet to be sure of its spin.", "BEB on Hartree–Fock's levels": 10.3, "BEB on G₀W₀'s levels": 10.7}, {"member": "ZrBr (X = Br)", "note": "The doublet of ZrBr lies too close to its quartet to be sure of its spin.", "BEB on Hartree–Fock's levels": 11.4, "BEB on G₀W₀'s levels": 11.8}, {"member": "ZrI (X = I)", "note": "The doublet of ZrI lies too close to its quartet to be sure of its spin.", "BEB on Hartree–Fock's levels": 13.0, "BEB on G₀W₀'s levels": 13.4}, {"member": "Zr(NH2) (X = NH2, amido)", "note": "The methods disagree on the spin of Zr(NH2): the quartet is lower in PBE0-D3(BJ) and r²SCAN-D4, by up to 0.06 eV. The relaxed Zr(NH2) is taken as the doublet in every method. In the reference determinant of B2GP-PLYP-D3(BJ), Zr(NH2) is a mixture of spins (⟨S²⟩ is 0.93, against 0.75 for a pure doublet), which makes B2GP-PLYP-D3(BJ) less sure.", "BEB on Hartree–Fock's levels": 9.0, "BEB on G₀W₀'s levels": 10.4}, {"member": "Zr(NMe2) (X = NMe2, dimethylamido)", "note": "The methods disagree on the spin of Zr(NMe2): the quartet is lower in r²SCAN-D4, by up to 0.06 eV. The relaxed Zr(NMe2) is taken as the doublet in every method.", "BEB on Hartree–Fock's levels": 13.9, "BEB on G₀W₀'s levels": 16.0}, {"member": "Zr(NEtMe) (X = NEtMe, ethylmethylamido)", "note": "The methods disagree on the spin of Zr(NEtMe): the quartet is lower in PBE0-D3(BJ) and r²SCAN-D4, by up to 0.09 eV. The relaxed Zr(NEtMe) is taken as the doublet in every method.", "BEB on Hartree–Fock's levels": 16.3, "BEB on G₀W₀'s levels": 18.9}, {"member": "Zr(NEt2) (X = NEt2, diethylamido)", "note": "The methods disagree on the spin of Zr(NEt2): the quartet is lower in PBE0-D3(BJ) and r²SCAN-D4, by up to 0.11 eV. The relaxed Zr(NEt2) is taken as the doublet in every method.", "BEB on Hartree–Fock's levels": 18.8, "BEB on G₀W₀'s levels": 21.7}, {"member": "Zr(OH) (X = OH, hydroxo)", "note": "In the reference determinant of B2GP-PLYP-D3(BJ), Zr(OH) is a mixture of spins (⟨S²⟩ is 0.98, against 0.75 for a pure doublet), which makes B2GP-PLYP-D3(BJ) less sure.", "BEB on Hartree–Fock's levels": 7.91, "BEB on G₀W₀'s levels": 9.22}, {"member": "Zr(OMe) (X = OMe, methoxo)", "note": "In the reference determinant of B2GP-PLYP-D3(BJ), Zr(OMe) is a mixture of spins (⟨S²⟩ is 0.95, against 0.75 for a pure doublet), which makes B2GP-PLYP-D3(BJ) less sure.", "BEB on Hartree–Fock's levels": 10.3, "BEB on G₀W₀'s levels": 12.0}, {"member": "Zr(OEt) (X = OEt, ethoxo)", "note": "In the reference determinant of B2GP-PLYP-D3(BJ), Zr(OEt) is a mixture of spins (⟨S²⟩ is 0.95, against 0.75 for a pure doublet), which makes B2GP-PLYP-D3(BJ) less sure.", "BEB on Hartree–Fock's levels": 12.7, "BEB on G₀W₀'s levels": 14.7}, {"member": "Zr(OiPr) (X = OiPr, isopropoxo)", "note": "In the reference determinant of B2GP-PLYP-D3(BJ), Zr(OiPr) is a mixture of spins (⟨S²⟩ is 0.95, against 0.75 for a pure doublet), which makes B2GP-PLYP-D3(BJ) less sure.", "BEB on Hartree–Fock's levels": 15.0, "BEB on G₀W₀'s levels": 17.5}, {"member": "Zr(OtBu) (X = OtBu, tert-butoxo)", "note": "In the reference determinant of B2GP-PLYP-D3(BJ), Zr(OtBu) is a mixture of spins (⟨S²⟩ is 0.94, against 0.75 for a pure doublet), which makes B2GP-PLYP-D3(BJ) less sure.", "BEB on Hartree–Fock's levels": 17.5, "BEB on G₀W₀'s levels": 20.4}, {"member": "Zr(SH) (X = SH, sulfanyl)", "note": "The doublet of Zr(SH) lies too close to its quartet to be sure of its spin.", "BEB on Hartree–Fock's levels": 11.8, "BEB on G₀W₀'s levels": 12.2}], "agreement": {"BEB on G₀W₀'s levels against BEB on Hartree–Fock's levels": {"on_each_member's_sign": {"agree": 19, "disagree": 0}, "on_each_pair's_order": {"agree": 164, "disagree": 4, "too_close_to_tell": 3}, "mean_difference": 1.56, "mean_absolute_difference_as_percent_of_the_mean_size": 12.2, "mean_absolute_difference_in_changes_between_members_as_percent_of_their_mean_size": 20.0}}}, {"quantity": "the mean static electronic polarisability, in Å³", "methods_and_checks": ["ωB97M-V without its VV10 term, in PySCF, with all electrons in x2c-TZVPPall and diffuse functions. The polarisability is the electronic part alone, from the dipole in small static fields. The check that follows covers only the members that are marked as within it. On 16 measured polarisabilities (of hydrides, halides, three metallocenes and OsO4), ωB97M-V is off by a mean of 0.31 Å³ (3.6%), which passes the limit of 6% that was set beforehand, as do its trends."], "members": [{"member": "ZrCp (X = Cp)", "note": "The doublet of ZrCp lies too close to its quartet to be sure of its spin.", "ωB97M-V": 30.4}, {"member": "Zr(MeCp) (X = MeCp, methylcyclopentadienyl)", "note": "The methods disagree on the spin of Zr(MeCp): the doublet is lower in B2GP-PLYP-D3(BJ), by up to 0.07 eV. The relaxed Zr(MeCp) is taken as the quartet in every method. In B2GP-PLYP-D3(BJ), Zr(MeCp) slid away from the electronic state that it started in.", "ωB97M-V": 32.4}, {"member": "ZrH (X = H)", "note": "The doublet of ZrH lies too close to its quartet to be sure of its spin.", "ωB97M-V": 17.3}, {"member": "ZrMe (X = Me)", "note": "It has no value, since the dipole didn't change linearly with the field. The methods disagree on the spin of ZrMe: the quartet is lower in PBE0-D3(BJ) and r²SCAN-D4, by up to 0.15 eV. The relaxed ZrMe is taken as the doublet in every method. In the reference determinant of CCSD(T), ZrMe is a mixture of spins (⟨S²⟩ is 1.03, against 0.75 for a pure doublet), which makes CCSD(T) and B2GP-PLYP-D3(BJ) less sure."}, {"member": "ZrEt (X = Et)", "note": "The methods disagree on the spin of ZrEt: the quartet is lower in PBE0-D3(BJ) and r²SCAN-D4, by up to 0.14 eV. The relaxed ZrEt is taken as the doublet in every method.", "ωB97M-V": 20.9}, {"member": "ZrF (X = F)", "note": "The methods disagree on the spin of ZrF: the quartet is lower in PBE0-D3(BJ) and r²SCAN-D4, by up to 0.18 eV. The relaxed ZrF is taken as the doublet in every method. In the reference determinant of B2GP-PLYP-D3(BJ), ZrF is a mixture of spins (⟨S²⟩ is 0.92, against 0.75 for a pure doublet), which makes B2GP-PLYP-D3(BJ) less sure.", "ωB97M-V": 15.3}, {"member": "ZrCl (X = Cl)", "note": "The doublet of ZrCl lies too close to its quartet to be sure of its spin.", "ωB97M-V": 17.8}, {"member": "ZrBr (X = Br)", "note": "The doublet of ZrBr lies too close to its quartet to be sure of its spin.", "ωB97M-V": 18.8}, {"member": "ZrI (X = I)", "note": "The doublet of ZrI lies too close to its quartet to be sure of its spin.", "ωB97M-V": 20.6}, {"member": "Zr(NH2) (X = NH2, amido)", "note": "The methods disagree on the spin of Zr(NH2): the quartet is lower in PBE0-D3(BJ) and r²SCAN-D4, by up to 0.06 eV. The relaxed Zr(NH2) is taken as the doublet in every method. In the reference determinant of B2GP-PLYP-D3(BJ), Zr(NH2) is a mixture of spins (⟨S²⟩ is 0.93, against 0.75 for a pure doublet), which makes B2GP-PLYP-D3(BJ) less sure.", "ωB97M-V": 18.6}, {"member": "Zr(NMe2) (X = NMe2, dimethylamido)", "note": "The methods disagree on the spin of Zr(NMe2): the quartet is lower in r²SCAN-D4, by up to 0.06 eV. The relaxed Zr(NMe2) is taken as the doublet in every method.", "ωB97M-V": 22.6}, {"member": "Zr(NEtMe) (X = NEtMe, ethylmethylamido)", "note": "The methods disagree on the spin of Zr(NEtMe): the quartet is lower in PBE0-D3(BJ) and r²SCAN-D4, by up to 0.09 eV. The relaxed Zr(NEtMe) is taken as the doublet in every method.", "ωB97M-V": 24.4}, {"member": "Zr(NEt2) (X = NEt2, diethylamido)", "note": "The methods disagree on the spin of Zr(NEt2): the quartet is lower in PBE0-D3(BJ) and r²SCAN-D4, by up to 0.11 eV. The relaxed Zr(NEt2) is taken as the doublet in every method.", "ωB97M-V": 26.2}, {"member": "Zr(OH) (X = OH, hydroxo)", "note": "In the reference determinant of B2GP-PLYP-D3(BJ), Zr(OH) is a mixture of spins (⟨S²⟩ is 0.98, against 0.75 for a pure doublet), which makes B2GP-PLYP-D3(BJ) less sure.", "ωB97M-V": 17.5}, {"member": "Zr(OMe) (X = OMe, methoxo)", "note": "In the reference determinant of B2GP-PLYP-D3(BJ), Zr(OMe) is a mixture of spins (⟨S²⟩ is 0.95, against 0.75 for a pure doublet), which makes B2GP-PLYP-D3(BJ) less sure.", "ωB97M-V": 20.1}, {"member": "Zr(OEt) (X = OEt, ethoxo)", "note": "In the reference determinant of B2GP-PLYP-D3(BJ), Zr(OEt) is a mixture of spins (⟨S²⟩ is 0.95, against 0.75 for a pure doublet), which makes B2GP-PLYP-D3(BJ) less sure.", "ωB97M-V": 21.9}, {"member": "Zr(OiPr) (X = OiPr, isopropoxo)", "note": "In the reference determinant of B2GP-PLYP-D3(BJ), Zr(OiPr) is a mixture of spins (⟨S²⟩ is 0.95, against 0.75 for a pure doublet), which makes B2GP-PLYP-D3(BJ) less sure.", "ωB97M-V": 23.7}, {"member": "Zr(OtBu) (X = OtBu, tert-butoxo)", "note": "In the reference determinant of B2GP-PLYP-D3(BJ), Zr(OtBu) is a mixture of spins (⟨S²⟩ is 0.94, against 0.75 for a pure doublet), which makes B2GP-PLYP-D3(BJ) less sure.", "ωB97M-V": 25.5}, {"member": "Zr(SH) (X = SH, sulfanyl)", "note": "The doublet of Zr(SH) lies too close to its quartet to be sure of its spin.", "ωB97M-V": 20.1}]}]}